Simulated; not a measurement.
{"step": "CO* → C* + O*", "face": "C54-TiSi₂(131)", "about": "Part of a network of reactions for the thermal atomic layer deposition of TiSi2 on itself. The slab was cut from the crystal at rev-vdW-DF2's lattice (a = 4.805, b = 8.267, c = 8.541 Å), and is 7.5 Å thick, with its lowest 50% of atoms held and Si and Ti outermost. In rev-vdW-DF2 its surface energy is 10% above that of the lowest face that was tried, (111), at chemical potentials midway between those of the film's equilibria with its two neighbouring solids. In rev-vdW-DF2's tests of this slab with Cl, CO and an adatom, a finer k-mesh than the energies' moved an energy of adsorption by up to 0.01 eV (0.8%), a wider cell (where the site was the same) by 0.008 eV (0.5%), and more held layers by 0.01 eV (0.7%), where the percentages are of those energies' mean size. By rev-vdW-DF2's static energies this ending would take up more Si even at the film's Si-poor limit, so a lone fragment here binds to a face that would probably be partly covered. The film is taken to be this form of the crystal, though it may grow in another, or be amorphous.", "method": "Plane-wave PAW DFT in our DFT code. rev-vdW-DF2 made the structures and vibrations, from starts that learned potentials proposed, and r²SCAN+rVV10, optB88-vdW and RPBE are single points on those structures. optB88-vdW is close kin to rev-vdW-DF2, so their agreement shows little, and RPBE has no dispersion, so it binds large fragments too weakly. A star marks what is adsorbed. Each fragment is alone in its cell on a clean face, where a film that grows is crowded and rough. Energies are electronic, with no zero-point energy unless they say so. The slab is Ti24Si48, with its lowest 36 atoms held, in a cell of 1.11 nm² by 22.5 Å, with a dipole correction. Its k-mesh is 2×2 shifted for structures and 3×3 shifted for energies, which are extrapolated from a Gaussian smearing of 0.2 eV. Each energy had a search for lower electronic states. rev-vdW-DF2's also tested for a magnet, and the other methods have spin only where it found one. Wavenumbers are with the slab held still, so by the reduced mass the stretch of a bond to one of its atoms is too low, by up to about half where that atom is much the lighter. Reactants and products are each at their lowest found, and apart, from runs that aren't among those timed here. Free molecules and solids were relaxed in rev-vdW-DF2 too, in cells and meshes of their own, and each method has one cutoff for them and the slab. Atoms count as bonded within 1.22 times the sum of their covalent radii plus 0.1 Å, and hollows of different stacking aren't told apart.", "search": "The learned potential PET-MAD began 18 scans and 40 guesses with the bonds half made, and refined the lowest, which it also tried at 24 other places. Another learned potential climbed from 32 copies of the lowest tops. DFT tried 2 of the lowest paths, and a lower one may exist. Moves between sites and conformers are taken to be faster than the step. One calculator jumped between all these structures, which is the likely cause of any warning on its trajectory's energy.", "known_errors": ["Against 15 barriers of small molecules on Ru, Rh, Ir and NiAl, derived from measurements (three are those of functionals that match molecular beams, one of them RPBE), the mean absolute error was 0.41 eV (46% of the mean size) in rev-vdW-DF2, 0.50 (55%) in r²SCAN+rVV10, 0.35 (39%) in optB88-vdW and 0.16 (18%) in RPBE. On average rev-vdW-DF2 put the 7 from the gas 0.56 eV (77%) too low, the 5 splittings on the surface 0.29 eV (31%) too low and the 3 recombinations 0.28 eV (22%) too high. In rev-vdW-DF2, 29 differences between them of over 0.2 eV (0.87 on average) were 58% off, and 86% had the right sign. So rev-vdW-DF2 missed our pass mark (0.2 eV and 25%, with differences under 50% off and 85% right in sign). RPBE met it. Trends between faces are barely tested. No measured case had a halogen, a precursor or a large ligand, or was on Mo or a silicide.", "A random 162 steps were searched again on PET-MAD alone, about three times as hard and from another seed. In rev-vdW-DF2 its top was over 0.1 eV lower (about 14% of a typical barrier) in 24, and that much higher in 11. Only 10 of the lower ones were converged saddles that lead to the products, and those were at most 0.5 eV lower.", "As a test of the program alone, VASP made r²SCAN+rVV10 single points on the same structures for 1099 steps of smaller fragments without spin. Its barriers differed from our DFT code's by a mean 0.004 eV (0.6% of their mean size), and by at most 0.03."], "outcome": "The top is a saddle that was converged on DFT's forces, with a negative curvature along its mode. DFT relaxations from its two sides gave the structures before and after it. Those could stop at 0.05 eV/Å, so either may be a shelf and no true minimum.", "top_above_the_reactants_eV": {"rev-vdW-DF2": 0.98, "r²SCAN+rVV10": 1.07, "optB88-vdW": 0.88, "RPBE": 1.14, "range": "0.26 eV, 26% of their mean size (0.19 eV without RPBE)"}, "top_above_the_free_molecule_eV": {"rev-vdW-DF2": -0.88, "r²SCAN+rVV10": -0.86, "optB88-vdW": -0.93, "RPBE": -0.09, "range": "0.84 eV, 122% of their mean size (0.07 eV without RPBE)", "signs": "agree"}, "reaction_energy_eV": {"rev-vdW-DF2": -1.03, "r²SCAN+rVV10": -1.25, "optB88-vdW": -1.2, "RPBE": -0.83, "range": "0.42 eV, 39% of their mean size (0.22 eV without RPBE)", "signs": "agree"}, "rates": {"about": "By transition-state theory, at kT/h over the highest in free energy of the top and the two sides, with no tunnelling, diffusion or count of equivalent paths. Where two fragments meet, a constant is per site, and is to be multiplied by both coverages. The adsorbate's atoms vibrate harmonically on a rigid slab, with imaginary modes and those under 50 cm⁻¹ raised to that, which understates the entropy of what is loosely bound.", "°C": [200, 300, 400], "forward": {"rev-vdW-DF2_zero_point_change_to_the_top_eV": -0.06, "rev-vdW-DF2_prefactor_over_the_top_at_300_°C_per_s": "4.4e+12", "log10_rate_constant_per_s": {"rev-vdW-DF2": [2.8, 4.5, 5.8], "r²SCAN+rVV10": [1.8, 3.7, 5.1], "optB88-vdW": [3.8, 5.4, 6.5], "RPBE": [1.1, 3.1, 4.6], "range": [2.7, 2.3, 1.9], "range_without_RPBE": [2.0, 1.7, 1.4]}}, "backward": {"rev-vdW-DF2_zero_point_change_to_the_top_eV": -0.03, "rev-vdW-DF2_prefactor_over_the_top_at_300_°C_per_s": "7.9e+12", "log10_rate_constant_per_s": {"rev-vdW-DF2": [-8.2, -4.5, -1.9], "r²SCAN+rVV10": [-11.5, -7.2, -4.2], "optB88-vdW": [-9.0, -5.1, -2.4], "RPBE": [-7.7, -4.1, -1.5], "range": [3.8, 3.1, 2.7], "range_without_RPBE": [3.3, 2.7, 2.3]}}, "from_the_gas": {"about": "Of an ideal gas that is trapped at every collision, and then either leaves or takes this step, on 15 sites a nm².", "collisions_per_site_and_s_at_10_Pa": [15000.0, 14000.0, 13000.0], "log10_chance_per_collision": {"rev-vdW-DF2": [0.0, 0.0, 0.0], "r²SCAN+rVV10": [0.0, 0.0, 0.0], "optB88-vdW": [0.0, 0.0, 0.0], "RPBE": [-3.0, -3.1, -3.1], "range": [3.0, 3.1, 3.1], "range_without_RPBE": [0.0, 0.0, 0.0]}}}, "in_rev-vdW-DF2": {"apart": {"CO*": "C to 1 Si and 2 Ti; O to 1 Ti", "C*": "C to 2 Si and 2 Ti", "O*": "O to 1 Si and 2 Ti"}, "along_the_path": {"before": {"eV_against_the_top_on_the_structures_mesh": -0.6, "parting_C1–O2_Å": 1.41, "bonded": "C to 2 Si and 2 Ti; O to 2 Ti"}, "top": {"eV_against_the_top_on_the_structures_mesh": 0.0, "parting_C1–O2_Å": 1.93, "bonded": "C to 2 Si and 2 Ti; O to 2 Ti"}, "after": {"eV_against_the_top_on_the_structures_mesh": -1.74, "parting_C1–O2_Å": 3.15, "bonded": "C to 2 Si and 2 Ti; O to 1 Si and 2 Ti"}}, "at_the_top": {"bonds_to_the_slab_Å": {"C1–Si(s)": [1.85, 1.85], "C1–Ti(s)": [2.15, 2.31], "O2–Ti(s)": [1.91, 2.03]}, "bader_charge_e": -2.71, "bader_charges_e": {"C1": -1.74, "O2": -0.97}, "work_function_eV": {"clean": 4.38, "with_it": 4.66}, "d_band_centre_of_the_bonded_atoms_when_clean_eV": 1.04, "largest_move_of_a_slab_atom_Å": 0.66, "wavenumbers_cm-1": "492i 239 341 389 492 737", "structure_Å": "C1 0.00 0.00 0.42; O2 1.30 1.28 1.05; Si(s) -0.20 1.15 -1.02; Ti(s) 2.16 0.14 -0.40; Ti(s) -2.09 -0.21 -0.03; Si(s) 0.47 -1.79 0.50; Ti(s) 1.42 2.87 -0.01"}}, "notes": ["No barrier was sought between the gas and its adsorbed state."], "notes_on_the_results": {"doubts": ["C* moves an atom of the slab by 0.88 Å, so it doesn't simply lie on the face as that was cut."]}, "run_times": ["a search for a fragment's poses with the learned potential PET-MAD (74 atoms): 202 s on 16 vCPUs (AMD EPYC).", "a search for a step's saddles with the learned potential PET-MAD (74 atoms): 634 s on 16 vCPUs (Intel Xeon).", "rev-vdW-DF2 search for a saddle and its ends in our DFT code, with the learned potential PET-MAD choosing the steps (74 atoms): 500 s on 16 vCPUs (AMD EPYC).", "rev-vdW-DF2 relaxation of a slab in our DFT code (72 atoms): 31 s on 16 vCPUs (AMD EPYC).", "rev-vdW-DF2 single point on a slab in our DFT code, with a search for lower electronic states, 3 runs (72 to 74 atoms): 17 to 341 s each on 16 vCPUs (AMD EPYC, Intel Xeon).", "r²SCAN+rVV10 single point on a slab in our DFT code, with a search for lower electronic states, 2 runs (72 to 74 atoms): 97 to 300 s each on 16 vCPUs (AMD EPYC, Intel Xeon).", "optB88-vdW single point on a slab in our DFT code, with a search for lower electronic states, 2 runs (72 to 74 atoms): 39 to 41 s each on 16 vCPUs (AMD EPYC).", "RPBE single point on a slab in our DFT code, with a search for lower electronic states, 2 runs (72 to 74 atoms): 37 to 38 s each on 16 vCPUs (Intel Xeon).", "searches for saddles and their ends with a learned potential, and not DFT (74 atoms): 20 s on one shared H100.", "rev-vdW-DF2 force constants of an adsorbate by finite differences in our DFT code (74 atoms): 163 s on 16 vCPUs (AMD EPYC)."]}